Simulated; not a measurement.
{"formula": "ZrP2S6", "space_group": "P4_2/m", "property": "shifts of the vibrations at Γ with pressure", "method": {"name": "harmonic modes at Γ, from force constants by perturbation theory in r²SCAN, in cells with 2% less and more volume, with the shape and atoms relaxed", "program": "The DFT code, with our own scripts for the modes and their slopes", "known_error": "In our tests on 14 insulators without moments, half of 62 measured slopes, all under 10 cm⁻¹ per GPa, were met within 0.4, and nine in ten within 1.1."}, "notes": ["A Grüneisen parameter is −d ln ν/d ln V, and a slope is that times the frequency over the bulk modulus, both at zero pressure and 0 K.", "In our tests, two codes' Grüneisen parameters differed by up to 0.15 for lines above 170 cm⁻¹, and mostly by up to 0.4 for those from 90 to 150, and none under 90 was compared. For a line near 90 cm⁻¹ that pressure softens fast, they were −5.9 and −4.4.", "Polar modes are taken at their transverse frequencies.", "The remaining notes are on the crystal's structure and ground state.", "The gap in r²SCAN is typically 20 to 30% too narrow, by our tests."], "structure": {"cell": {"a": 6.8, "c": 9.548}, "sites": [["Zr", "2e", 0, 0, 0.25], ["P", "4j", 0.0554, 0.3431, 0], ["S", "4j", 0.1807, 0.8405, 0], ["S", "8k", 0.207, 0.3066, 0.1791]], "relaxed_in": "r²SCAN", "starting_structure": "a calculated one from the Materials Project"}, "values": {"highest_mode_slope_cm-1_per_GPa": 6.0, "highest_mode_gruneisen_parameter": 0.22, "least_gruneisen_parameter_of_modes_from_50_cm-1": 0.01, "modes": [{"frequency_cm-1": 58, "symmetry": "Eg", "allowed_in": "Raman", "gruneisen_parameter": 0.9, "slope_cm-1_per_GPa": 2.2, "kinetic_energy_and_motion": "S 80%, Zr 17%; turns P₂S₆ groups"}, {"frequency_cm-1": 84, "symmetry": "Eu", "allowed_in": "infrared", "gruneisen_parameter": 1.1, "slope_cm-1_per_GPa": 4.2, "kinetic_energy_and_motion": "S 66%, P 26%; shifts P₂S₆ groups"}, {"frequency_cm-1": 94, "symmetry": "Bu", "allowed_in": "neither Raman nor infrared", "gruneisen_parameter": 0.5, "slope_cm-1_per_GPa": 2.0, "kinetic_energy_and_motion": "S 100%; bends P₂S₆ groups"}, {"frequency_cm-1": 107, "symmetry": "Eg", "allowed_in": "Raman", "gruneisen_parameter": 0.8, "slope_cm-1_per_GPa": 3.7, "kinetic_energy_and_motion": "Zr 51%, S 49%"}, {"frequency_cm-1": 117, "symmetry": "Au", "allowed_in": "infrared", "gruneisen_parameter": 1.5, "slope_cm-1_per_GPa": 7.8, "kinetic_energy_and_motion": "S 96%; bends P₂S₆ groups"}, {"frequency_cm-1": 135, "symmetry": "Bg", "allowed_in": "Raman", "gruneisen_parameter": 0.6, "slope_cm-1_per_GPa": 3.2, "kinetic_energy_and_motion": "S 53%, Zr 32%, P 15%"}, {"frequency_cm-1": 136, "symmetry": "Eu", "allowed_in": "infrared", "gruneisen_parameter": 1.0, "slope_cm-1_per_GPa": 6.2, "kinetic_energy_and_motion": "S 91%; bends P₂S₆ groups"}, {"frequency_cm-1": 142, "symmetry": "Ag", "allowed_in": "Raman", "gruneisen_parameter": 0.6, "slope_cm-1_per_GPa": 3.6, "kinetic_energy_and_motion": "S 92%; bends P₂S₆ groups"}, {"frequency_cm-1": 155, "symmetry": "Au", "allowed_in": "infrared", "gruneisen_parameter": 0.7, "slope_cm-1_per_GPa": 4.4, "kinetic_energy_and_motion": "Zr 65%, S 31%; stretches Zr–S"}, {"frequency_cm-1": 156, "symmetry": "Eg", "allowed_in": "Raman", "gruneisen_parameter": 0.7, "slope_cm-1_per_GPa": 4.7, "kinetic_energy_and_motion": "S 82%; turns P₂S₆ groups"}, {"frequency_cm-1": 162, "symmetry": "Bu", "allowed_in": "neither Raman nor infrared", "gruneisen_parameter": 1.0, "slope_cm-1_per_GPa": 7.3, "kinetic_energy_and_motion": "S 72%, P 28%; shifts P₂S₆ groups"}, {"frequency_cm-1": 170, "symmetry": "Eu", "allowed_in": "infrared", "gruneisen_parameter": 0.23, "slope_cm-1_per_GPa": 1.7, "kinetic_energy_and_motion": "S 54%, Zr 30%, P 16%; bends P₂S₆ groups"}, {"frequency_cm-1": 174, "symmetry": "Bg", "allowed_in": "Raman", "gruneisen_parameter": 0.68, "slope_cm-1_per_GPa": 5.2, "kinetic_energy_and_motion": "S 74%, Zr 24%; bends P₂S₆ groups"}, {"frequency_cm-1": 178, "symmetry": "Ag", "allowed_in": "Raman", "gruneisen_parameter": 0.58, "slope_cm-1_per_GPa": 4.5, "kinetic_energy_and_motion": "S 76%, P 24%; turns P₂S₆ groups"}, {"frequency_cm-1": 187, "symmetry": "Bu", "allowed_in": "neither Raman nor infrared", "gruneisen_parameter": 0.01, "slope_cm-1_per_GPa": 0.1, "kinetic_energy_and_motion": "S 89%; bends P₂S₆ groups"}, {"frequency_cm-1": 189, "symmetry": "Bg", "allowed_in": "Raman", "gruneisen_parameter": 0.42, "slope_cm-1_per_GPa": 3.5, "kinetic_energy_and_motion": "S 50%, Zr 35%, P 15%"}, {"frequency_cm-1": 225, "symmetry": "Au", "allowed_in": "infrared", "gruneisen_parameter": 0.35, "slope_cm-1_per_GPa": 3.4, "kinetic_energy_and_motion": "S 88%; bends P₂S₆ groups"}, {"frequency_cm-1": 237, "symmetry": "Bg", "allowed_in": "Raman", "gruneisen_parameter": 0.97, "slope_cm-1_per_GPa": 10.0, "kinetic_energy_and_motion": "S 91%; bends P₂S₆ groups"}, {"frequency_cm-1": 239, "symmetry": "Ag", "allowed_in": "Raman", "gruneisen_parameter": 0.92, "slope_cm-1_per_GPa": 9.6, "kinetic_energy_and_motion": "S 94%; bends P₂S₆ groups"}, {"frequency_cm-1": 253, "symmetry": "Au", "allowed_in": "infrared", "gruneisen_parameter": 0.12, "slope_cm-1_per_GPa": 1.4, "kinetic_energy_and_motion": "S 89%; bends P₂S₆ groups"}, {"frequency_cm-1": 256, "symmetry": "Eg", "allowed_in": "Raman", "gruneisen_parameter": 0.22, "slope_cm-1_per_GPa": 2.5, "kinetic_energy_and_motion": "S 79%; bends P₂S₆ groups"}, {"frequency_cm-1": 262, "symmetry": "Eu", "allowed_in": "infrared", "gruneisen_parameter": 0.1, "slope_cm-1_per_GPa": 1.1, "kinetic_energy_and_motion": "P 52%, S 36%; bends P₂S₆ groups"}, {"frequency_cm-1": 269, "symmetry": "Eg", "allowed_in": "Raman", "gruneisen_parameter": 0.21, "slope_cm-1_per_GPa": 2.5, "kinetic_energy_and_motion": "S 73%, Zr 15%; bends P₂S₆ groups"}, {"frequency_cm-1": 287, "symmetry": "Eu", "allowed_in": "infrared", "gruneisen_parameter": 0.4, "slope_cm-1_per_GPa": 5.0, "kinetic_energy_and_motion": "S 72%, Zr 18%; bends P₂S₆ groups"}, {"frequency_cm-1": 295, "symmetry": "Bg", "allowed_in": "Raman", "gruneisen_parameter": 0.35, "slope_cm-1_per_GPa": 4.5, "kinetic_energy_and_motion": "S 89%; bends P₂S₆ groups"}, {"frequency_cm-1": 295, "symmetry": "Bu", "allowed_in": "neither Raman nor infrared", "gruneisen_parameter": 0.25, "slope_cm-1_per_GPa": 3.3, "kinetic_energy_and_motion": "S 99%; bends P₂S₆ groups"}, {"frequency_cm-1": 301, "symmetry": "Ag", "allowed_in": "Raman", "gruneisen_parameter": 0.31, "slope_cm-1_per_GPa": 4.2, "kinetic_energy_and_motion": "S 93%; bends P₂S₆ groups"}, {"frequency_cm-1": 383, "symmetry": "Bg", "allowed_in": "Raman", "gruneisen_parameter": 0.52, "slope_cm-1_per_GPa": 8.8, "kinetic_energy_and_motion": "S 74%, P 26%; stretches P–P"}, {"frequency_cm-1": 387, "symmetry": "Ag", "allowed_in": "Raman", "gruneisen_parameter": 0.56, "slope_cm-1_per_GPa": 9.4, "kinetic_energy_and_motion": "S 75%, P 25%; stretches P–P"}, {"frequency_cm-1": 463, "symmetry": "Eu", "allowed_in": "infrared", "gruneisen_parameter": 0.19, "slope_cm-1_per_GPa": 3.9, "kinetic_energy_and_motion": "S 82%, P 17%; stretches P–S symmetrically"}, {"frequency_cm-1": 547, "symmetry": "Bg", "allowed_in": "Raman", "gruneisen_parameter": 0.48, "slope_cm-1_per_GPa": 11.5, "kinetic_energy_and_motion": "P 69%, S 31%; stretches P–S symmetrically"}, {"frequency_cm-1": 551, "symmetry": "Ag", "allowed_in": "Raman", "gruneisen_parameter": 0.49, "slope_cm-1_per_GPa": 11.9, "kinetic_energy_and_motion": "P 68%, S 32%; stretches P–S symmetrically"}, {"frequency_cm-1": 587, "symmetry": "Ag", "allowed_in": "Raman", "gruneisen_parameter": 0.16, "slope_cm-1_per_GPa": 4.2, "kinetic_energy_and_motion": "P 61%, S 39%; stretches P–S antisymmetrically"}, {"frequency_cm-1": 592, "symmetry": "Eu", "allowed_in": "infrared", "gruneisen_parameter": 0.32, "slope_cm-1_per_GPa": 8.2, "kinetic_energy_and_motion": "P 57%, S 42%; stretches P–S antisymmetrically"}, {"frequency_cm-1": 596, "symmetry": "Bg", "allowed_in": "Raman", "gruneisen_parameter": 0.17, "slope_cm-1_per_GPa": 4.4, "kinetic_energy_and_motion": "P 62%, S 38%; stretches P–S antisymmetrically"}, {"frequency_cm-1": 602, "symmetry": "Au", "allowed_in": "infrared", "gruneisen_parameter": 0.23, "slope_cm-1_per_GPa": 6.1, "kinetic_energy_and_motion": "P 59%, S 41%; stretches P–S antisymmetrically"}, {"frequency_cm-1": 605, "symmetry": "Eg", "allowed_in": "Raman", "gruneisen_parameter": 0.18, "slope_cm-1_per_GPa": 4.8, "kinetic_energy_and_motion": "P 62%, S 37%; stretches P–S antisymmetrically"}, {"frequency_cm-1": 633, "symmetry": "Bu", "allowed_in": "neither Raman nor infrared", "gruneisen_parameter": 0.22, "slope_cm-1_per_GPa": 6.0, "kinetic_energy_and_motion": "P 60%, S 40%; stretches P–S antisymmetrically"}], "bulk_modulus_GPa": 23, "percent_change_of_axes_for_1_percent_of_volume": {"a": 0.45, "c": 0.1}}, "ground_state": {"method": "r²SCAN", "program": "dft", "energy_above_hull_meV_per_atom": 0, "magnetic_order": "none"}, "notes_on_the_results": {"notes": ["A separate calculation of its harmonic spectrum, by frozen waves, found no imaginary mode at its own wavevectors."]}, "run_times": {"this_property": ["r²SCAN relaxation in a fixed cell, 5 runs (18 atoms, 96 k-points): from 9 s (1 step) to 16 s (6 steps) on 16 vCPUs, summing to 59 s.", "r²SCAN DFPT Γ-point phonons with their ground state, 3 runs (18 atoms, 36 k-points): 31 to 34 s each on 16 vCPUs (AMD EPYC), summing to 98 s.", "Together these used 42 vCPU-minutes."]}}